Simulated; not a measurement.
{"formula": "Na5P3O10", "space_group": "C2/c", "property": "Bader charges", "method": {"name": "r²SCAN, with Bader's analysis of the density", "program": "our DFT code", "known_error": "In our tests on over 100 crystals, our DFT code's and VASP's mean charges of an element differed by 0.01 e in the median, and by about 0.3 e at most, in perchlorates, where our DFT code's match a calculation with all the electrons."}, "notes": ["A Bader charge is not an oxidation state: in a salt it's usually smaller, and in an alloy it also counts how the atoms share the space.", "Our own script averages the atoms' charges, and gives any maximum of the density on a bond between two like atoms of a non-metal or metalloid to those atoms.", "The remaining notes are on the crystal's structure and ground state.", "A real form can lie above another if it is made at high pressure or temperature. DFT can also misrank two forms, as r²SCAN puts rutile above anatase, and hcp Co above bcc.", "The gap in r²SCAN is typically 20 to 30% too narrow, by our tests."], "values": {"mean_charges_e": {"Na": 0.9, "P": 3.85, "O": -1.6}, "mean_basin_volumes_Å3": {"Na": 8.9, "P": 2.9, "O": 17.9}}, "structure": {"cell": {"a": 9.645, "b": 5.332, "c": 18.49, "beta": 97.05}, "sites": [["Na", "4c", 0.25, 0.25, 0], ["Na", "8f", 0.0774, 0.2693, 0.5654], ["Na", "8f", 0.2148, 0.3228, 0.8254], ["P", "4e", 0, 0.1013, 0.25], ["P", "8f", 0.0801, 0.2268, 0.4008], ["O", "8f", 0.0496, 0.2895, 0.0638], ["O", "8f", 0.0417, 0.3028, 0.3137], ["O", "8f", 0.115, 0.0502, 0.9032], ["O", "8f", 0.1258, 0.0424, 0.7338], ["O", "8f", 0.2022, 0.3978, 0.4251]], "relaxed_in": "r²SCAN", "starting_structure": "a measured one from the Crystallography Open Database"}, "ground_state": {"method": "r²SCAN", "program": "our DFT code", "energy_above_hull_meV_per_atom": 7, "magnetic_order": "none"}, "notes_on_the_results": {"notes": ["The remaining notes are on the crystal's structure and ground state.", "The crystal lies 7 meV per atom above another structure of this formula, a measured one (COD 2310553) in space group C2/c too but with its atoms arranged differently."]}, "run_times": {"this_property": ["Our DFT code, r²SCAN single point with Bader charges (36 atoms, 80 k-points): 22 s on 16 vCPUs (AMD EPYC)."]}}